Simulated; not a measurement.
{"formula": "KLaMo2O8", "space_group": "P-3m1", "property": "relaxed structure and formation energy", "method": {"name": "r²SCAN", "program": "dft", "known_error": "On oxides and halides in our tests, it missed measured formation enthalpies by 0.07 eV per atom and volumes by 1% on average. Its competing phases and elements may have used any of our builds. Put on one zero, their energies agreed within 0.13 meV per atom in nine of ten, but about one magnetic run in fifty ended in another state."}, "notes": ["A learned potential took the relaxation's first steps, and DFT finished it. No distortion of lower symmetry was looked for, except any that an order of spins or orbitals brings, so the crystal may be unstable against one.", "The hull is built from a list of measured and predicted phases of these elements, in the same method. Most of those were relaxed by a learned potential and then loosely by DFT, which in a few left the potential's cell as it was.", "In our tests the cohesive energies of 22 transition metals missed by 0.4 eV per atom on average, and a compound carries its elements' errors in proportion.", "A label such as O1 counts that element's sites, in the structure's order.", "The formation energy is relative to bcc K, double hcp La, bcc Mo and O₂ molecules.", "In a wide-gap oxide of Ti, V, Nb, Ta, Mo or W, the gap in r²SCAN is typically 0 to 15% below the measured edge of absorption, by our tests."], "structure": {"cell": {"a": 6.064, "c": 7.572}, "sites": [["K", "1a", 0, 0, 0], ["La", "1b", 0, 0, 0.5], ["Mo", "2d", "1/3", "2/3", 0.2153], ["O", "2d", "1/3", "2/3", 0.9881], ["O", "6i", 0.173, 0.827, 0.2932]], "relaxed_in": "r²SCAN", "before_relaxation": {"source": "a calculated one from the Open Quantum Materials Database", "space_group": "P-3m1", "cell": {"a": 6.003, "c": 7.492}, "sites": [["K", "1a", 0, 0, 0], ["La", "1b", 0, 0, 0.5], ["Mo", "2d", "1/3", "2/3", 0.2123], ["O", "2d", "1/3", "2/3", 0.9789], ["O", "6i", 0.1704, 0.8296, 0.2919]]}}, "values": {"formation_energy_eV_per_atom": -2.576, "energy_above_hull_meV_per_atom": 64, "cohesive_energy_eV_per_atom": 5.81, "band_gap_eV": 4.6, "gap_is_direct": false, "least_direct_gap_eV": 4.64, "density_g_per_cm3": 3.43, "volume_Å3_per_atom": 20.09, "magnetic_order": "none", "dimensions_of_bonding": 3, "is_polar": false, "nearest_neighbours_Å": {"Mo–O": 1.72, "La–O": 2.4, "K–O": 2.87}, "neighbours": {"K": "12 O (6 at 2.87 and 6 at 3.50 Å)", "La": "6 O at 2.40 Å [LaO₆ octahedron, angles 82 to 98°]", "Mo": "4 O (1 at 1.72 and 3 at 1.78 Å) [MoO₄ tetrahedron]", "O1": "1 Mo at 1.72 Å and 3 K at 3.50 Å", "O2": "1 Mo at 1.78 Å, 1 La at 2.40 Å and 1 K at 2.87 Å"}, "shortest_distances_of_other_pairs_Å": {"K–La": 3.79, "K–Mo": 3.86}, "lowest_mixture_of_other_formulas": [{"formula": "La2Mo3O12", "space_group": "C2/c", "share_of_atoms": 0.567, "formation_energy_eV_per_atom": -2.736, "structure_is_from": "the Materials Project"}, {"formula": "K5LaMo4O16", "space_group": "C2/c", "share_of_atoms": 0.433, "formation_energy_eV_per_atom": -2.449, "structure_is_by_analogy": true}], "energy_above_that_mixture_meV_per_atom": 36}, "notes_on_the_results": {"notes": ["Through its 6 O, La shares corners with 6 Mo. Through its 4 O, Mo shares corners with 3 La. That count leaves out K.", "The crystal lies 64 meV per atom above another structure of this formula, one from our own calculations in space group I-4. That structure has a formation energy of −2.640 eV per atom and 14.8 Å³ per atom, and is listed with 12 atoms in its primitive cell. On its own mesh of k-points, that structure's gap is 3.9 eV in r²SCAN.", "The relaxed crystal is itself among the listed phases, one built by analogy with a form of KLuMo₂O₈.", "No moments survive from a start with parallel spins.", "The band gap is indirect, from M to Γ. The least direct gap lies at Γ."]}, "run_times": {"relaxation_and_ground_state": ["The learned potential PET-MAD, first guess at the structure, which DFT may not use (12 atoms): 11 s on 4 vCPUs (Intel Xeon).", "r²SCAN single point, 2 runs (12 atoms): 15 s (36 k-points, spin-polarised) and 15 s (144 k-points) on 4 vCPUs (Intel Xeon).", "r²SCAN relaxation (12 atoms, 36 k-points, 7 steps): 17 s on 4 vCPUs (Intel Xeon).", "r²SCAN single point with band energies, 2 runs (12 atoms, 36 k-points): 16 s (bands at 38 k-points) and 16 s (bands at 14 k-points) on 4 vCPUs (Intel Xeon).", "Together these used 6.0 vCPU-minutes."]}}